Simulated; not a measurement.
{"formula": "Ba2NiCuP2", "space_group": "P-6m2", "property": "optical response and colour of a metal", "method": {"name": "r²SCAN", "program": "dft", "known_error": "In our tests on 21 metals, its reflectance near 633 nm missed the measured one by 4 percentage points in the median, but by 19 to 28 in copper, TiN and AuAl₂, and in an earlier test by 38 in VN."}, "notes": ["The spectrum is that of independent particles, without local fields or spin–orbit coupling. The free electrons' damping isn't calculated, but taken as 0.1 eV. The transitions between bands are smeared by 0.1 eV, and their lifetimes, which would smooth peaks and dips, are left out.", "A reflectance is a flat surface's at normal incidence, and the colour is that of its mirror reflection in daylight. They and ε are means over polarisations. The film is free-standing and has that mean ε, and the sunlight is AM1.5G. The sphere is far smaller than the wavelength, and a value for a range is a mean over photon energy. The dip is the lowest clear local minimum from 390 to 750 nm, and its place is only rough.", "The lowest plasmon is taken as the first energy at which ε₁ rises through zero with an ε₂ under 2, or under 5 if that zero is sharp. The strongest peak of energy loss can lie far higher. Over 8 eV ε₁ often grazes zero, so the plasmon can be many eV wide, and another zero could have counted. Its energy hasn't been tested against measurement."], "structure": {"cell": {"a": 4.072, "c": 9.472}, "sites": [["Ba", "2g", 0, 0, 0.2443], ["Ni", "1c", "1/3", "2/3", 0], ["Cu", "1f", "2/3", "1/3", 0.5], ["P", "1d", "1/3", "2/3", 0.5], ["P", "1e", "2/3", "1/3", 0]], "relaxed_in": "r²SCAN", "starting_structure": "a calculated one from the Open Quantum Materials Database"}, "values": {"unscreened_plasma_energy_of_free_electrons_eV": 3.09, "least_unscreened_plasma_energy_over_polarisations_eV": 0.35, "polarisation_of_plasmon_and_onset": "across c", "lowest_plasmon_eV": 11.68, "interband_onset_eV": null, "reflectance_percent": {"450 nm": 25, "550 nm": 33, "633 nm": 35, "650 nm": 35}, "permittivity_at_633_nm": {"ε1": 4.9, "ε2": 8.0}, "dip_in_reflectance": {"wavelength_nm": 400, "reflectance_percent": 24}, "interband_ε2": {"0.5 eV": 17, "0.75 eV": 29, "1 eV": 4.7, "1.25 eV": 5.4, "1.5 eV": 8.2, "2 eV": 8.1, "3 eV": 5.1, "5 eV": 6.5}, "colour_CIELAB": {"L*": 65, "a*": -1, "b*": 11, "C*": 11}, "sunlight_absorbed_by_an_opaque_piece_percent": 59, "daylight_through_a_10_nm_film_percent": 48, "width_of_hyperbolic_range_eV": 0.34, "absorption_of_a_small_sphere_in_water_um2_per_um3": {"400 to 700 nm": 19, "700 to 1350 nm": 11}, "mean_interband_ε2_from_800_to_2500_nm": 12}, "ground_state": {"method": "r²SCAN", "program": "dft", "energy_above_hull_meV_per_atom": 86, "magnetic_order": "none"}, "notes_on_the_results": {"notes": ["The free electrons' plasma energy is 3.09 eV (3.8 across c and 0.4 along c). The plasmon is given for light polarised across c, where the crystal conducts best. That polarisation's ε₁ first rises through zero at 1.35 eV, but with an ε₂ of 7.5 that is too damped to count as a plasmon. The lowest zero that is sharp, or has little loss, is the plasmon at 11.68 eV.", "Up to 8 eV, the mean ε₂ of the transitions between bands has local peaks of 28 at 0.7 eV, 8.3 at 2.1 eV, 7.6 at 4.8 eV and 6.6 at 7.0 eV. For light polarised across c, the ε₂ of the transitions between bands is already over 1 at 0.3 eV, the lowest energy that is looked at, so no onset is given. A clear window, in which it stays under 1 just above the plasmon, is looked for only where the plasmon lies under 5 eV.", "Between 0.5 and 5 eV, a small sphere of it in water absorbs with its most prominent peak at 1.22 eV, where its cross-section for each volume is 16 μm² per μm³ and ε is −3.8 + 5.8i for the polarisation that absorbs most. By 5 eV that cross-section has risen further, to 54. The sphere's plasmon needs ε₁ near −3.5 and a small ε₂.", "From 0.83 eV to 1.17 eV the crystal is hyperbolic: ε₁ is negative for one polarisation and positive for another, and in both larger in size than ε₂. The loss matters least at 1.00 eV, where ε is −17 + 6.6i across c and 12 + 3.6i along c. Its lower end is set by the negative ε₁, and just beyond it ε is −32 + 32i across c. Its upper end is set by the negative ε₁, and just beyond it ε is −5.4 + 5.6i across c."]}, "run_times": {"this_property": ["r²SCAN single point with independent-particle optics (6 atoms, 605 k-points, 88 bands, k·p interpolation between the k-points): 1.7 min on 4 vCPUs (Intel Xeon)."]}}